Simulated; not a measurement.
{"formula": "Rb2Ce2Se5", "space_group": "Cmce", "property": "electric field gradients and quadrupole couplings", "method": {"name": "r²SCAN+rVV10", "program": "dft", "known_error": "In our tests on 74 crystals, 83 quadrupole couplings of various elements lay typically 10% from the measured ones, and within 25% four times in five, though small ones can be far off."}, "notes": ["The gradients are for atoms at rest. Vzz is the tensor's principal value of largest size. A coupling is the size of eQVzz/h, for the isotope's tabulated quadrupole moment Q (Stone, IAEA, INDC(NDS)-0833, 2021). A site's number counts its element's sites in the structure's order.", "Spin–orbit coupling is left out, which can move the gradients at and beside Ce. In our tests it moved some heavy elements' by next to nothing, and Bi's in Bi₂Se₃ by over half.", "The remaining notes are on the crystal's structure and ground state.", "r²SCAN leaves the 4f electron of trivalent Ce at the Fermi level, which can make an insulator a metal. A partly filled 4f shell has several states in r²SCAN, and a calculation can end in one that is up to 0.1 eV per atom above the lowest."], "caution": "Some of these results are doubtful; see the notes after them.", "values": {"sites": {"Rb": {"Vzz_1e21_V_per_m2": -4.09, "asymmetry": 0.64, "Vzz_axis": "along a (towards a neighbouring Se)", "isotope": "87Rb", "quadrupole_coupling_size_MHz": 13.2, "highest_NQR_line_MHz": 7.03}, "Ce": {"Vzz_1e21_V_per_m2": null}, "Se1": {"Vzz_1e21_V_per_m2": -9.05, "asymmetry": 0.01}, "Se2": {"Vzz_1e21_V_per_m2": 5.56, "asymmetry": 0.61}}}, "structure": {"cell": {"a": 16.492, "b": 8.027, "c": 8.033}, "sites": [["Rb", "8d", 0.2062, 0, 0], ["Ce", "8f", 0, 0.1636, 0.3364], ["Se", "4a", 0, 0, 0], ["Se", "16g", 0.1107, 0.1444, 0.6443]], "relaxed_in": "r²SCAN+rVV10", "starting_structure": "a calculated one from the Alexandria database"}, "ground_state": {"method": "r²SCAN+rVV10", "program": "dft", "energy_above_hull_meV_per_atom": 50, "magnetic_order": "none"}, "notes_on_the_results": {"notes": ["In 10²¹ V/m², Vzz comes out as +2.59 (asymmetry 0.85) at Ce. That isn't given as a value, since the f shell may be partly filled, and this calculation can't be relied on for which of its orbitals are filled.", "Where the asymmetry is near 1, Vzz's sign and axis say little.", "The remaining notes are on the crystal's structure and ground state.", "At its size, the gap in r²SCAN+rVV10 is typically 20 to 40% too narrow, by our tests, and can be under half the real one.", "Its Ce comes out tetravalent, with no moment, which is doubtful in a compound without N, O, F or Cl: in our tests Ce was trivalent in all 30 such compounds that had a gap and a measured structure, though most of their formulas ask for that. So the real crystal, if it exists, may have moments on Ce, and then a narrower gap or none, whatever the method's usual error."]}, "run_times": {"this_property": ["r²SCAN+rVV10 single point with electric field gradients (18 atoms, 90 k-points): 18 s on 16 vCPUs (AMD EPYC)."]}}